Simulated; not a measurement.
{"formula": "Cs3Pu2Br5Cl2", "space_group": "I4/mmm", "property": "magnetic ground state among collinear orders", "method": {"name": "r²SCAN+rVV10", "program": "dft", "known_error": "On compounds of Ce, Yb and the actinides in our tests, it told rightly whether a magnet has a net moment or is an antiferromagnet in 29 of 41, and gave moments to 30 of 43 that have no magnetic order."}, "notes": ["The moments are spins alone, and a site's is that within a sphere whose radius is about 0.4 of its atom's shortest bond.", "The values with spin–orbit coupling rest on a further run, with no atom moved and the spins started along c. All the others leave it out. A small change in an actinide's spin doesn't show that the coupling matters little.", "A partly filled 5f shell has several states in r²SCAN, and a calculation can end in one that is up to 0.1 eV per atom above the lowest, with another gap and another ranking of the magnetic orders. In our tests, r²SCAN's volumes for metals with moments on plutonium ran from 6% too small to 10% too large. In our tests, r²SCAN put plutonium's dihalides, Pu₂Cl₅ and Pu₂Br₅ 50 to 150 meV per atom below mixtures of the metal and the trihalide. That is doubtful, since a study of the phase diagram of Pu and PuCl₃ found no lower chloride (Los Alamos report LADC-5728).", "The moments on plutonium are the spins alone, without the orbital moment, which opposes the spin and is usually as large or larger. The real moments on plutonium, and their order, may be quite different, and in many such metals they vanish. With five 5f electrons plutonium's real moment is about 1 μB at most, and with six it is zero, so a larger spin here doesn't mean a larger real moment.", "DFT can miss strong correlation in the 5f bands of plutonium, so the real states at the Fermi level may be quite different.", "Without a U, r²SCAN+rVV10 can turn an insulating oxide or halide with moments into a metal.", "r²SCAN+rVV10 can give a metal moments that are too large, or that the real one lacks, and can choose the wrong order."], "caution": "Some of these results are doubtful; see the notes after them.", "structure": {"cell": {"a": 5.838, "c": 28.472}, "sites": [["Cs", "2a", 0, 0, 0], ["Cs", "4e", 0, 0, 0.1806], ["Pu", "4e", 0, 0, 0.3956], ["Br", "2b", 0, 0, 0.5], ["Br", "8g", 0, 0.5, 0.0972], ["Cl", "4e", 0, 0, 0.2987]], "relaxed_in": "r²SCAN+rVV10", "starting_structure": "a calculated one from the Alexandria database"}, "values": {"magnetic_order": "antiferromagnetic", "kind_of_order_is_decided_in_this_method": true, "net_moment_μB_per_formula_unit": 0.0, "site_moments_μB": {"Pu": [5.34, -5.34]}, "with_spin_orbit": {"sizes_of_spin_moments_μB": {"Pu": 5.14}}, "without_it_on_the_same_k_points": {"sizes_of_spin_moments_μB": {"Pu": 5.34}}, "list_of_orders_from_another_structure_or_filling": [{"order": "the ground state's order (spins opposed in none of the Pu–Pu pairs at 5.82 Å, all at 5.91 Å and all at 9.29 Å)", "energy_meV_per_magnetic_atom": -117}, {"order": "spins opposed in none of the Pu–Pu pairs at 5.82 Å, all at 5.91 Å and none at 9.29 Å", "energy_meV_per_magnetic_atom": -114}, {"order": "spins opposed in half of the Pu–Pu pairs at 5.82 Å, all at 5.91 Å and half at 9.29 Å", "energy_meV_per_magnetic_atom": -91}, {"order": "spins opposed in all of the Pu–Pu pairs at 5.82 Å, all at 5.91 Å and half at 9.29 Å", "energy_meV_per_magnetic_atom": -66}, {"order": "parallel spins", "energy_meV_per_magnetic_atom": 0}]}, "ground_state": {"method": "r²SCAN+rVV10", "program": "dft", "energy_above_hull_meV_per_atom": 84}, "notes_on_the_results": {"notes": ["By their coarse meshes of k-points, the list's energies can be several meV off.", "Spins are parallel out to 5.84 Å, and opposed in all of the Pu–Pu pairs at 5.94 Å and in none at 8.26 Å. The spins form alternating (001) layers, 5.9 to 8.3 Å apart. The pairs that Br bridges at over 140° are Pu–Br–Pu at 5.84 Å (172°), all parallel; and Pu–Br–Pu at 5.94 Å (180°), all opposed.", "This is the lowest state found from ten collinear starts. The list's distances and energies, per Pu, are from rougher runs with fewer k-points, on the structure to which parallel spins first relaxed. With the two compared states relaxed and with the full k-points, this state lies 8.5 meV per Pu below parallel spins. The list leaves out further states, from −42 up.", "Parallel spins gain 110 meV per Pu on leaving the crystal's symmetry, under which the electrons share a degenerate level's orbitals equally. That comes from filling some of those orbitals rather than others, together with the distortion, and mostly from the filling if the atoms hardly move. The comparison of the orders allows for it.", "Spin–orbit coupling, which the search of orders leaves out, splits an f shell's levels by itself, so the real crystal may gain nothing by distorting.", "The list is from before parallel spins gained 110 meV per Pu, so its differences hold much of that gain, and aren't couplings of the spins.", "Spin–orbit coupling takes the ground state's density of states at the Fermi level from 0.10 to 1.47 per eV per atom. So large a change may come from a sharp peak, and is then unreliable."]}}